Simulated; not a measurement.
{"material": "amorphous Zr₀.₆Ba₀.₄O₁.₁₆N₀.₂₉ on GaN", "family": "amorphous insulators on GaN and silicon carbide", "design": {"channel": "GaN", "host": "Zr", "guest": "Ba", "share": 0.4, "nitrogen": 0.2}, "what": "one cell of amorphous Zr₀.₆Ba₀.₄O₁.₁₆N₀.₂₉", "formula": "Ba16Zr24N12O46", "method": "Quenched from the melt with the learned potential PET-MAD, which also gave the vibrations, and relaxed with its cell in r²SCAN (our DFT code). The gap with vibrations is from one snapshot, so its difference from the gap at rest is noisy. A gap is at Γ. It passes over one filled level for every 20 anions, and up to as many empty ones that are spread over fewer than ten atoms. The optical permittivity is from r²SCAN in VASP.", "check_against_measurements": {"summary": "Barriers for holes were compared with 18 photoemission values from three groups, mostly of simple oxides on GaN. A change of insulator within one group's values was 0.63 eV off, against 1.03 eV for predicting no change, but among the metal oxides alone it was hardly better than predicting no change. Barriers for electrons failed the same check (1.6 eV off, no better than no change), and oxynitrides, the interface's own dipole and the other properties are unchecked.", "properties": {"barrier for holes": {"bar": "missed, with an error in a change of 0.63 eV, where 0.5 was allowed and predicting no change gives 1.03", "least_change_taken_as_resolved": "0.65 eV"}}, "failed": {"barrier for electrons": "an error in a change of 1.63 eV, against a bar of 0.50 and 1.60 for predicting no change"}}, "known_limit": "Against 12 measured cases on GaN and SiC, ten of this method's conduction edges were within about 0.8 eV, as often high as low. MgO's was about 3 eV too low, and that of an oxide of Al and Ti 1.5 eV too high. So a change in the barrier for electrons between insulators was no better than predicting none.", "caveats": ["By our own rule, a cell is partly crystallised if its cations' strongest Bragg peak is over half a perfect crystal's. Glassy ones have 0.15 to 0.4 of it, and some lie between.", "The hybrid's gaps of these glasses can miss those of real films by about 2 eV either way. Silica's is 9.9 eV against a measured 8.9 (Afanas'ev and Stesmans, 2000), and MgO's barriers on GaN are 2.3 eV for holes and 0.1 for electrons, against a measured 1.2 and 2.8 (Supardan and colleagues, 2019)."], "quench_ps": 13.8, "partly_crystallised": false, "density_g_cm3": 5.155, "optical_permittivity_zz": 4.221, "gap_ev": {"r2scan": 3.193, "hse06": 4.01, "dielectric_dependent_pbe0": 4.644, "dielectric_dependent_pbe0_with_vibrations": 4.482}, "cations": {"Ba": {"anions_around": 6.0, "median_bond_angstrom": 2.742}, "Zr": {"anions_around": 5.458, "median_bond_angstrom": 2.094}}, "largest_force_left_ev_angstrom": 0.033, "structure_from_learned_potential": {"lattice_angstrom": [[11.987, 0.0, 0.0], [0.0, 11.987, 0.0], [0.0, 0.0, 11.987]], "sites_fractional": [["O", 0.6203, 0.0083, 0.9447], ["O", 0.1757, 0.8069, 0.0331], ["O", 0.1454, 0.2092, 0.2418], ["N", 0.3937, 0.7232, 0.5676], ["Ba", 0.0988, 0.9001, 0.3863], ["Zr", 0.4188, 0.4757, 0.1195], ["O", 0.7226, 0.7842, 0.4561], ["Ba", 0.404, 0.3001, 0.8597], ["Zr", 0.7792, 0.6375, 0.5031], ["O", 0.0378, 0.324, 0.5902], ["O", 0.1496, 0.0513, 0.9558], ["Ba", 0.739, 0.9969, 0.3898], ["O", 0.6505, 0.5724, 0.8434], ["O", 0.9521, 0.6175, 0.4938], ["O", 0.2838, 0.6447, 0.7765], ["Ba", 0.265, 0.5757, 0.4098], ["Zr", 0.8201, 0.2872, 0.0423], ["O", 0.9221, 0.9969, 0.4875], ["Ba", 0.1568, 0.3807, 0.1169], ["Zr", 0.7004, 0.3176, 0.5349], ["N", 0.3254, 0.9324, 0.7563], ["O", 0.4826, 0.4776, 0.9581], ["Zr", 0.9588, 0.1511, 0.5419], ["N", 0.5202, 0.0202, 0.2118], ["Zr", 0.4486, 0.2712, 0.4985], ["Zr", 0.1332, 0.6629, 0.1561], ["Zr", 0.6529, 0.4714, 0.9851], ["O", 0.6019, 0.5961, 0.5114], ["Ba", 0.3912, 0.7847, 0.1539], ["O", 0.3747, 0.9403, 0.9865], ["O", 0.4184, 0.4706, 0.2921], ["Zr", 0.01, 0.7536, 0.954], ["Zr", 0.2747, 0.787, 0.6734], ["Ba", 0.9525, 0.0064, 0.0792], ["Zr", 0.9262, 0.5036, 0.9519], ["Zr", 0.1516, 0.5498, 0.8105], ["Zr", 0.2205, 0.9115, 0.9085], ["N", 0.5817, 0.368, 0.4267], ["Ba", 0.9582, 0.8775, 0.6759], ["N", 0.5957, 0.1751, 0.5601], ["O", 0.2657, 0.3263, 0.4638], ["Zr", 0.5125, 0.0351, 0.6071], ["Zr", 0.2254, 0.18, 0.3803], ["Ba", 0.0365, 0.2193, 0.8416], ["Zr", 0.5739, 0.5272, 0.3459], ["O", 0.4098, 0.199, 0.3399], ["O", 0.1164, 0.801, 0.8163], ["O", 0.989, 0.7572, 0.1279], ["O", 0.2109, 0.1875, 0.7153], ["O", 0.4998, 0.6891, 0.3313], ["O", 0.776, 0.9379, 0.1801], ["N", 0.1654, 0.8848, 0.5867], ["N", 0.5314, 0.9352, 0.4671], ["O", 0.3689, 0.3191, 0.0885], ["O", 0.5877, 0.5075, 0.1568], ["Zr", 0.6317, 0.9506, 0.102], ["Ba", 0.7161, 0.7814, 0.8501], ["O", 0.0782, 0.5307, 0.2397], ["O", 0.9119, 0.8788, 0.903], ["Zr", 0.4333, 0.0263, 0.3588], ["O", 0.9806, 0.3492, 0.0196], ["N", 0.0869, 0.5826, 0.9692], ["O", 0.1644, 0.508, 0.6156], ["O", 0.6445, 0.3028, 0.0099], ["Zr", 0.9923, 0.492, 0.6015], ["Zr", 0.2341, 0.0454, 0.6217], ["O", 0.5747, 0.9146, 0.7249], ["O", 0.2745, 0.0122, 0.3094], ["O", 0.3886, 0.3544, 0.6382], ["O", 0.2927, 0.5836, 0.1161], ["O", 0.9171, 0.1163, 0.6958], ["O", 0.6031, 0.7935, 0.0725], ["O", 0.8049, 0.4784, 0.0853], ["N", 0.7975, 0.3991, 0.8799], ["O", 0.8014, 0.2465, 0.1989], ["O", 0.82, 0.4522, 0.5706], ["Ba", 0.8978, 0.4091, 0.305], ["Zr", 0.4786, 0.9729, 0.8499], ["O", 0.2077, 0.7398, 0.28], ["N", 0.1257, 0.1157, 0.4976], ["O", 0.8587, 0.1496, 0.9616], ["N", 0.9714, 0.5197, 0.7661], ["Ba", 0.3062, 0.1093, 0.1122], ["O", 0.8323, 0.2347, 0.4631], ["Ba", 0.7122, 0.1693, 0.8043], ["Ba", 0.5813, 0.254, 0.2151], ["Zr", 0.2118, 0.3362, 0.629], ["Ba", 0.781, 0.6964, 0.1729], ["N", 0.3694, 0.1009, 0.5311], ["O", 0.4847, 0.1183, 0.7798], ["O", 0.7461, 0.5565, 0.3439], ["O", 0.6518, 0.376, 0.6896], ["Ba", 0.4731, 0.5528, 0.7009], ["O", 0.8617, 0.6605, 0.9562], ["O", 0.78, 0.6591, 0.672], ["Zr", 0.5326, 0.7596, 0.4781], ["Zr", 0.766, 0.4931, 0.7424], ["O", 0.2092, 0.3939, 0.8093]]}, "structure_after_r2scan": {"lattice_angstrom": [[12.124, -0.01, 0.017], [-0.01, 11.763, -0.151], [0.017, -0.151, 11.952]], "sites_fractional": [["O", 0.621, 0.9955, 0.9381], ["O", 0.1763, 0.8087, 0.0353], ["O", 0.1423, 0.2053, 0.2397], ["N", 0.3926, 0.7196, 0.5634], ["Ba", 0.0967, 0.8945, 0.3819], ["Zr", 0.4205, 0.4711, 0.1183], ["O", 0.7253, 0.7878, 0.4567], ["Ba", 0.3952, 0.2992, 0.8541], ["Zr", 0.7782, 0.6397, 0.5054], ["O", 0.0364, 0.3268, 0.5911], ["O", 0.154, 0.05, 0.9527], ["Ba", 0.7377, 0.0019, 0.3919], ["O", 0.6542, 0.5772, 0.8489], ["O", 0.9495, 0.627, 0.4994], ["O", 0.2907, 0.6494, 0.7813], ["Ba", 0.2688, 0.5746, 0.4088], ["Zr", 0.8189, 0.2888, 0.0435], ["O", 0.923, 0.9932, 0.4824], ["Ba", 0.1583, 0.3771, 0.1106], ["Zr", 0.6975, 0.3175, 0.5347], ["N", 0.3222, 0.9337, 0.7512], ["O", 0.4857, 0.4747, 0.9579], ["Zr", 0.959, 0.149, 0.5412], ["N", 0.5174, 0.0189, 0.2063], ["Zr", 0.4451, 0.2758, 0.4959], ["Zr", 0.1349, 0.6618, 0.1562], ["Zr", 0.6542, 0.4726, 0.987], ["O", 0.6037, 0.5984, 0.5137], ["Ba", 0.3949, 0.7793, 0.1506], ["O", 0.3756, 0.9291, 0.979], ["O", 0.4215, 0.4668, 0.2915], ["Zr", 0.0086, 0.7594, 0.9632], ["Zr", 0.2742, 0.783, 0.6679], ["Ba", 0.9525, 0.0209, 0.0914], ["Zr", 0.9268, 0.5051, 0.9543], ["Zr", 0.1503, 0.5636, 0.8128], ["Zr", 0.2213, 0.9055, 0.9059], ["N", 0.5802, 0.3678, 0.4266], ["Ba", 0.9583, 0.8682, 0.6714], ["N", 0.5901, 0.1773, 0.5575], ["O", 0.2633, 0.3291, 0.4631], ["Zr", 0.5075, 0.036, 0.6047], ["Zr", 0.2235, 0.1783, 0.3774], ["Ba", 0.035, 0.2164, 0.841], ["Zr", 0.5757, 0.5275, 0.3442], ["O", 0.4062, 0.1992, 0.3377], ["O", 0.114, 0.7858, 0.8175], ["O", 0.9941, 0.7645, 0.1392], ["O", 0.2093, 0.1913, 0.7142], ["O", 0.5044, 0.6904, 0.3321], ["O", 0.7744, 0.942, 0.179], ["N", 0.1627, 0.8814, 0.5846], ["N", 0.5302, 0.9366, 0.4619], ["O", 0.3702, 0.3128, 0.0834], ["O", 0.5881, 0.5059, 0.1583], ["Zr", 0.6328, 0.9483, 0.0994], ["Ba", 0.7216, 0.7886, 0.8551], ["O", 0.0806, 0.5291, 0.2398], ["O", 0.918, 0.8859, 0.9097], ["Zr", 0.432, 0.0249, 0.3545], ["O", 0.9788, 0.3491, 0.0217], ["N", 0.0852, 0.5838, 0.9739], ["O", 0.1601, 0.518, 0.6179], ["O", 0.6469, 0.3001, 0.0108], ["Zr", 0.9901, 0.498, 0.6043], ["Zr", 0.2314, 0.0446, 0.619], ["O", 0.567, 0.9026, 0.7147], ["O", 0.2742, 0.0085, 0.307], ["O", 0.3846, 0.3617, 0.6374], ["O", 0.2928, 0.5765, 0.1143], ["O", 0.9197, 0.1105, 0.6941], ["O", 0.6083, 0.7871, 0.0749], ["O", 0.8046, 0.4799, 0.0887], ["N", 0.7969, 0.4001, 0.8808], ["O", 0.8035, 0.2414, 0.1987], ["O", 0.8206, 0.4542, 0.5714], ["Ba", 0.901, 0.4077, 0.3067], ["Zr", 0.4784, 0.9659, 0.8438], ["O", 0.2159, 0.7379, 0.2785], ["N", 0.1255, 0.1153, 0.4955], ["O", 0.8566, 0.1486, 0.9596], ["N", 0.9684, 0.5246, 0.7702], ["Ba", 0.3068, 0.1034, 0.1104], ["O", 0.829, 0.2289, 0.4661], ["Ba", 0.7097, 0.1719, 0.8053], ["Ba", 0.5818, 0.2501, 0.2134], ["Zr", 0.2087, 0.3425, 0.6301], ["Ba", 0.7843, 0.6997, 0.1805], ["N", 0.3674, 0.1011, 0.5299], ["O", 0.4883, 0.1164, 0.782], ["O", 0.7472, 0.5536, 0.3457], ["O", 0.6528, 0.3789, 0.6905], ["Ba", 0.4777, 0.5582, 0.7067], ["O", 0.8635, 0.6654, 0.9653], ["O", 0.7807, 0.6657, 0.6756], ["Zr", 0.5339, 0.7611, 0.4821], ["Zr", 0.7675, 0.4969, 0.745], ["O", 0.2051, 0.4024, 0.8077]]}, "run_times": ["r²SCAN and HSE06 on the channel's crystal in our DFT code (4 atoms): 11 s on 16 vCPUs (Intel Xeon).", "melt, quench and vibrations of the glass with PET-MAD, 6 runs (98 atoms): 1,295 to 1,901 s each on 4 vCPUs (AMD EPYC).", "r²SCAN relaxation of the glass in our DFT code, 6 runs (98 atoms): 271 to 665 s each on 16 vCPUs (Intel Xeon).", "levels of the glass in our DFT code, once with HSE06 and twice with dielectric-dependent PBE0, 6 runs (98 atoms): 406 to 745 s each on 16 vCPUs (Intel Xeon).", "melt and quench of the insulator on the channel with PET-MAD, 10 runs (279 atoms): 541 to 3,741 s each on 16 vCPUs (AMD EPYC, Intel Xeon).", "r²SCAN relaxation of the stack in our DFT code, 10 runs (369 atoms): 505 to 1,598 s each on 16 vCPUs (Intel Xeon)."]}